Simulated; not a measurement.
{"formula": "Ba2HgSb2", "space_group": "Cmc2_1", "property": "effective masses", "method": {"name": "r²SCAN+rVV10 without spin–orbit coupling or phonons, as the bare bands' conductivity masses, averaged over each edge's carriers at 300 K", "program": "The DFT code and BoltzTraP2 26.3.1", "known_error": "In our tests against HSE06 with spin–orbit coupling, r²SCAN's mean masses were 8% off for the electrons of 12 semiconductors and 13% off for the holes of nine, which were mostly too light."}, "notes": ["A carrier's mass is the harmonic mean over directions.", "The distance to the next band is the least at one k-point, among the states within 0.1 eV of the edge.", "Spin–orbit coupling on its heavy atoms can change the masses markedly.", "The remaining notes are on the crystal's structure and ground state.", "The ground state's two gaps alone don't show whether spin–orbit coupling has inverted the bands.", "With spin–orbit coupling a gap in r²SCAN+rVV10 is usually too narrow, unless the bands are inverted, so it needn't be nearer the real one than the gap without."], "caution": "Some of these results are doubtful; see the notes after them.", "values": {"electron_mass_mₑ": 0.16, "electron_masses_by_direction_mₑ": {"along b": 0.1, "along c": 0.21, "along a": 0.23}, "electron_density_of_states_mass_mₑ": 0.14, "effective_density_of_conduction_states_at_300_K_per_cm3": 1.3e+18, "conduction_bottom_at": "Γ", "distance_to_the_next_conduction_band_eV": 0.52, "hole_mass_mₑ": 0.34, "hole_masses_by_direction_mₑ": {"along a": 0.17, "along b": 0.5, "along c": 0.87}, "hole_density_of_states_mass_mₑ": 0.39, "effective_density_of_valence_states_at_300_K_per_cm3": 6e+18, "valence_top_at": "Γ", "distance_to_the_next_valence_band_eV": 0.03}, "structure": {"cell": {"a": 4.904, "b": 18.288, "c": 8.347}, "sites": [["Ba", "4a", 0, 0.0285, 0], ["Ba", "4a", 0, 0.207, 0.3305], ["Hg", "4a", 0, 0.4097, 0.1561], ["Sb", "4a", 0, 0.1685, 0.7349], ["Sb", "4a", 0, 0.4333, 0.7901]], "relaxed_in": "r²SCAN+rVV10", "starting_structure": "a calculated one, made by putting other elements into a structure from the Materials Project or the Crystallography Open Database and relaxing it with the learned potential PET-OMat"}, "ground_state": {"method": "r²SCAN+rVV10", "program": "dft", "energy_above_hull_meV_per_atom": 23, "magnetic_order": "none"}, "notes_on_the_results": {"notes": ["Spin–orbit coupling may invert these bands, which would make these masses false.", "The remaining notes are on the crystal's structure and ground state.", "The crystal lies 23 meV per atom above another structure of this formula, one built by analogy with a form of Ba₂HgBi₂, in space group Pbcm.", "In r²SCAN+rVV10, a gap as narrow as this crystal's is often half the real one, or less."]}, "run_times": {"this_property": ["r²SCAN+rVV10 single point with band energies, 6 runs (10 atoms, 60 k-points): from 10 s (bands at 37 k-points) to 53 s (bands at 320 k-points) on 16 vCPUs (Intel Xeon), summing to 3.0 min.", "BoltzTraP2, band interpolation and Boltzmann transport (10 atoms, 6 bands, 381 irreducible k-points): 13 s on 4 vCPUs (AMD EPYC).", "Together these used 49 vCPU-minutes."]}}